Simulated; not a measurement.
{"formula": "CeRh2P2", "space_group": "P4/nmm", "property": "altermagnetism and spin splitting", "method": {"name": "r²SCAN", "program": "dft", "known_error": "Its classing of a given order agreed with a second analysis for all 137 antiferromagnets in our tests, so it is as sure as the calculated order and structure."}, "notes": ["The remaining notes are on the crystal's structure and ground state.", "r²SCAN leaves the 4f electron of trivalent Ce at the Fermi level, which can make an insulator a metal. A partly filled 4f shell has several states in r²SCAN, and a calculation can end in one that is up to 0.1 eV per atom above the lowest.", "r²SCAN can give a metal moments that are too large, or that the real one lacks, and can choose the wrong order."], "caution": "The crystal's structure or ground state is in some doubt; see the notes after the results.", "structure": {"origin_choice": 2, "cell": {"a": 4.172, "c": 9.455}, "sites": [["Ce", "2c", 0.25, 0.25, 0.2578], ["Rh", "2a", 0.75, 0.25, 0], ["Rh", "2c", 0.25, 0.25, 0.611], ["P", "2b", 0.75, 0.25, 0.5], ["P", "2c", 0.25, 0.25, 0.8621]], "relaxed_in": "r²SCAN", "starting_structure": "a calculated one from the Materials Project"}, "values": {"is_altermagnet": false, "largest_spin_moment_within_a_sphere_μB": 0.75}, "ground_state": {"method": "r²SCAN", "program": "dft", "energy_above_hull_meV_per_atom": 0, "magnetic_order": "antiferromagnetic"}, "notes_on_the_results": {"notes": ["In the calculated order, spins are opposed in all of the Ce–Ce pairs at 4.17 Å and in half at 5.45 Å. The real crystal's pattern can be another.", "It isn't an altermagnet, since a translation takes one spin's atoms to the other's, which makes the two spins' bands the same at every k-point. None of the orders that were searched is one.", "The remaining notes are on the crystal's structure and ground state.", "Learned potentials relaxed some other structures of this formula and put them higher, and DFT didn't calculate them, so one may still be lower.", "In its magnetic order, a distortion strains the crystal by up to 0.3%, which is averaged out in the structure that is given."]}}